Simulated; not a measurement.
{"formula": "Rb2VBrCl6", "space_group": "C2", "property": "refractive index and optical absorption", "method": {"name": "r²SCAN+rVV10 by independent particles, moved to HSE06's gap, without excitons, local fields, phonons or spin–orbit coupling", "program": "dft", "known_error": "We have no test on magnets, and in our tests on 54 other crystals with direct gaps over 1.2 eV, it missed the refractive index measured below the gap by 3% on average."}, "notes": ["HSE06 can hold up moments and open a false gap in a compound that is really a metal, as many with one d electron or a mixed valence are.", "The onsets share the error of HSE06's gap. In our tests on 44 magnetic insulators of 3d metals, HSE06 missed the measured gap, mostly an edge of absorption, by 0.7 eV on average, and was usually too wide.", "The remaining notes are on the crystal's structure and ground state.", "Without a U, the gap in r²SCAN+rVV10 of a compound with moments on an open d shell can be several times too narrow.", "r²SCAN+rVV10 can choose the wrong magnetic order, or give one to a crystal that really has none."], "caution": "Some of these results are doubtful; see the notes after them.", "structure": {"cell": {"a": 11.769, "b": 6.936, "c": 7.381, "beta": 112.18}, "sites": [["Rb", "4c", 0.2045, 0, 0.2552], ["V", "2a", 0, 0.5281, 0], ["Br", "2b", 0, 0.2633, 0.5], ["Cl", "4c", 0.0692, 0.7533, 0.8345], ["Cl", "4c", 0.0756, 0.264, 0.8544], ["Cl", "4c", 0.191, 0.5065, 0.2633]], "relaxed_in": "r²SCAN+rVV10", "starting_structure": "a calculated one from the Alexandria database"}, "values": {"refractive_index_at_long_wavelengths": 1.91, "electronic_permittivity": 3.64, "refractive_index_at_589_nm": 2.05, "refractive_index_at_589_nm_by_polarisation": {"at 12° from a": 1.79, "along b": 1.84, "at 10° from c": 2.45}, "birefringence_at_long_wavelengths": 0.466, "birefringence_at_589_nm": 0.656, "abbe_number": null, "onset_of_direct_absorption_at_1_per_μm_eV": 2.51, "onset_above_band_gap_eV": 0.03, "onset_of_direct_absorption_at_10_per_μm_eV": 2.73, "direct_absorption_at_589_nm_per_μm": 0, "efficiency_of_an_ideal_solar_cell_0.5_μm_thick_by_direct_absorption_percent": 8.8}, "ground_state": {"method": "r²SCAN+rVV10", "program": "dft", "energy_above_hull_meV_per_atom": 85, "magnetic_order": "antiferromagnetic"}, "notes_on_the_results": {"notes": ["Every transition is moved up by 1.58 eV, which makes the least direct gap 2.49 eV, as in HSE06. That is also its band gap, to within 0.02 eV.", "The transition across r²SCAN+rVV10's least direct gap is forbidden or nearly so: its Kane energy 2|p|²/m is under 0.01 eV. The first transition at that point whose mean Kane energy is 1 eV or more lies 2.55 eV higher.", "The polarisations' onsets lie close together: their spread, from where one reaches 1 per μm to where all do, is 0.06 eV.", "Up to 9 eV, the mean ε₂, smoothed by 0.1 eV, has peaks of 3.4 at 2.8 eV, 3.6 at 5.1 eV, 3.1 at 6.6 eV and 1.4 at 8.4 eV.", "The mean index rises by 0.3083 from 656 to 486 nm, for an Abbe number of 3.4, which doesn't count, since the crystal absorbs at or near those wavelengths.", "Sunlight (AM1.5G) offers 6.4 mA/cm² above the band gap of 2.48 eV, of which a film 500 nm thick on a mirror, with no reflection at its front, absorbs 4.4. With only the radiative loss of a perfect absorber with that gap, a film's efficiency would be 8.8%. That is as uncertain as the absorption near the edge.", "The shift exceeds the gap that it corrects, so the strength of the absorption near the edge is uncertain. Where that absorption is strong, the index is uncertain too, even at long wavelengths. In a magnet one shift for all transitions is crude, and those within an ion's own shell, which colour many such crystals, are missing."]}, "run_times": {"this_property": ["HSE06 single point with band energies (20 atoms, 15 k-points, bands at 5 k-points, spin-polarised): 70 s on 16 vCPUs (Intel Xeon).", "r²SCAN+rVV10 single point with independent-particle optics (20 atoms, 72 k-points, 189 bands, k·p interpolation between the k-points, spin-polarised): 1.7 min on 16 vCPUs (Intel Xeon).", "r²SCAN+rVV10 single point with independent-particle optics (20 atoms, 72 k-points, 1 k-point for the optics, 41 empty bands, spin-polarised): 94 s on 16 vCPUs (Intel Xeon).", "Together these used 71 vCPU-minutes."]}}